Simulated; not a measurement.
{"formula": "Ca3BeON2", "space_group": "P4/mmm", "property": "refractive index and optical absorption", "method": {"name": "r²SCAN by independent particles, moved to HSE06's gap, without excitons, local fields, phonons or spin–orbit coupling", "program": "dft", "known_error": "In our tests on 54 crystals with direct gaps over 1.2 eV, it missed the refractive index measured below the gap by 3% on average, while Abbe numbers were about a quarter too high, and absorption near the edge was often only half the measured."}, "notes": ["The onsets share the error of HSE06's gap. In our tests on 150 semiconductors to which it gave 1 to 4 eV, HSE06 missed the measured gap by 0.3 eV on average, and was up to about 1 eV too narrow in ionic ones.", "The remaining notes are on the crystal's structure and ground state.", "The gap in r²SCAN is typically 20 to 30% too narrow, by our tests."], "values": {"refractive_index_at_long_wavelengths": 2.12, "electronic_permittivity": 4.51, "refractive_index_at_589_nm": 2.23, "refractive_index_at_589_nm_by_polarisation": {"across c": 2.15, "along c": 2.39}, "birefringence_at_long_wavelengths": 0.183, "birefringence_at_589_nm": 0.237, "abbe_number": null, "onset_of_direct_absorption_at_1_per_μm_eV": 3.01, "onset_above_band_gap_eV": 0.72, "onset_of_direct_absorption_at_10_per_μm_eV": 3.59, "direct_absorption_at_589_nm_per_μm": 0, "efficiency_of_an_ideal_solar_cell_0.5_μm_thick_by_direct_absorption_percent": 3.4}, "structure": {"cell": {"a": 3.504, "c": 8.109}, "sites": [["Ca", "1a", 0, 0, 0], ["Ca", "2h", 0.5, 0.5, 0.2826], ["Be", "1b", 0, 0, 0.5], ["O", "1c", 0.5, 0.5, 0], ["N", "2g", 0, 0, 0.3106]], "relaxed_in": "r²SCAN", "starting_structure": "a calculated one, made by putting other elements into a structure from the Materials Project or the Crystallography Open Database and relaxing it with the learned potential PET-OMat"}, "ground_state": {"method": "r²SCAN", "program": "dft", "energy_above_hull_meV_per_atom": 10, "magnetic_order": "none"}, "notes_on_the_results": {"notes": ["Every transition is moved up by 0.56 eV, which makes the least direct gap 2.37 eV, as in HSE06. The band gap in HSE06 is 2.29 eV, and without phonons nothing is absorbed between the two.", "The transition across r²SCAN's least direct gap, at Γ, is forbidden or nearly so: its Kane energy 2|p|²/m is under 0.01 eV. The first transition at that point whose mean Kane energy is 1 eV or more lies 0.81 eV higher.", "Direct absorption that is under 1 per μm, but can still matter in a thick piece, begins at the least direct gap of 2.37 eV.", "Some polarisation reaches 1 per μm at 2.99 eV, and at 3.39 eV all of them do, a spread of 0.40 eV. By axis, it is first reached at 2.99 eV across c and 3.39 eV along c. In between, the strongest absorption falls back to 1.9 per μm, at 3.14 eV.", "Up to 9 eV, the mean ε₂, smoothed by 0.1 eV, has peaks of 6.3 at 4.8 eV and 4.2 at 5.9 eV.", "The mean index rises by 0.0972 from 656 to 486 nm, for an Abbe number of 12.7, which doesn't count, since the crystal absorbs at or near those wavelengths.", "Sunlight (AM1.5G) offers 9.1 mA/cm² above the band gap of 2.29 eV, of which a film 500 nm thick on a mirror, with no reflection at its front, absorbs 1.9 by direct transitions. With only the radiative loss of a perfect absorber with that gap, a film's efficiency would be 3.4%."]}, "run_times": {"this_property": ["HSE06 single point with band energies (7 atoms, 147 k-points, bands at 4 k-points): 9 s on 16 vCPUs (AMD EPYC).", "r²SCAN single point with independent-particle optics (7 atoms, 192 k-points, 48-point k-mesh for the optics, 61 bands, k·p interpolation between the k-points): 34 s on 4 vCPUs (Intel Xeon).", "r²SCAN single point with independent-particle optics (7 atoms, 192 k-points, 1 k-point for the optics, 26 empty bands): 7 s on 4 vCPUs (Intel Xeon).", "Together these used 5.1 vCPU-minutes."]}}